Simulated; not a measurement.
{"formula": "Sr10Mg4FeMo5O30", "space_group": "P-1", "property": "band gap", "method": {"name": "HSE06, without phonons or spin–orbit coupling", "program": "dft", "known_error": "In our tests on 44 magnetic insulators of 3d metals, HSE06 missed the measured gap, mostly an edge of absorption, by 0.7 eV on average, and was usually too wide."}, "notes": ["Whether the gap is direct is left open, since the calculated cell is nearly 10 copies of a smaller one, whose bands it folds together.", "The remaining notes are on the crystal's structure and ground state.", "r²SCAN+U can choose the wrong magnetic order, or give one to a crystal that really has none.", "With a U, an order of the d orbitals can distort a crystal far more than it really does."], "caution": "The crystal's structure or ground state is in some doubt; see the notes after the results.", "structure": {"cell": {"a": 9.654, "b": 9.731, "c": 14.725, "alpha": 108.46, "beta": 102.76, "gamma": 100.08}, "sites": [["Sr", "2i", 0.0254, 0.3012, 0.9251], ["Sr", "2i", 0.0754, 0.8999, 0.7756], ["Sr", "2i", 0.1256, 0.4985, 0.6259], ["Sr", "2i", 0.1746, 0.1004, 0.4753], ["Sr", "2i", 0.2241, 0.6988, 0.3238], ["Sr", "2i", 0.2743, 0.3014, 0.1751], ["Sr", "2i", 0.3257, 0.8992, 0.0249], ["Sr", "2i", 0.3755, 0.4998, 0.8754], ["Sr", "2i", 0.4244, 0.1018, 0.7263], ["Sr", "2i", 0.475, 0.6978, 0.5745], ["Mg", "2i", 0.0995, 0.1993, 0.7001], ["Mg", "2i", 0.1998, 0.4002, 0.3998], ["Mg", "2i", 0.2997, 0.5999, 0.0997], ["Mg", "2i", 0.4008, 0.8002, 0.8002], ["Fe", "1a", 0, 0, 0], ["Fe", "1f", 0.5, 0, 0.5], ["Mo", "2i", 0.0505, 0.5991, 0.8495], ["Mo", "2i", 0.15, 0.7993, 0.5504], ["Mo", "2i", 0.2507, 0.0006, 0.2501], ["Mo", "2i", 0.3506, 0.2003, 0.9502], ["Mo", "2i", 0.4497, 0.4006, 0.6503], ["O", "2i", 0.0008, 0.7034, 0.592], ["O", "2i", 0.0054, 0.787, 0.4338], ["O", "2i", 0.0257, 0.7901, 0.9206], ["O", "2i", 0.0738, 0.4059, 0.7773], ["O", "2i", 0.095, 0.4159, 0.2677], ["O", "2i", 0.1011, 0.4978, 0.1088], ["O", "2i", 0.1005, 0.9049, 0.2927], ["O", "2i", 0.1006, 0.9837, 0.1319], ["O", "2i", 0.1272, 0.9924, 0.6223], ["O", "2i", 0.1747, 0.6085, 0.4777], ["O", "2i", 0.1951, 0.6135, 0.9662], ["O", "2i", 0.2009, 0.695, 0.8066], ["O", "2i", 0.2033, 0.104, 0.9933], ["O", "2i", 0.2043, 0.1843, 0.8331], ["O", "2i", 0.2235, 0.1927, 0.321], ["O", "2i", 0.273, 0.8078, 0.1767], ["O", "2i", 0.2983, 0.3043, 0.6916], ["O", "2i", 0.2979, 0.8157, 0.666], ["O", "2i", 0.3006, 0.8969, 0.5059], ["O", "2i", 0.3038, 0.3868, 0.533], ["O", "2i", 0.3256, 0.393, 0.0214], ["O", "2i", 0.3757, 0.0075, 0.8771], ["O", "2i", 0.3972, 0.0165, 0.3647], ["O", "2i", 0.3974, 0.0972, 0.2062], ["O", "2i", 0.3991, 0.5039, 0.3918], ["O", "2i", 0.4052, 0.5852, 0.2326], ["O", "2i", 0.4263, 0.5934, 0.7219], ["O", "2i", 0.4731, 0.2092, 0.5784], ["O", "2i", 0.4968, 0.2155, 0.0666], ["O", "2i", 0.4987, 0.7034, 0.0921]], "relaxed_in": "r²SCAN+U (U = 2.5 eV on Fe and 2.7 eV on Mo)", "starting_structure": "a calculated one from the Materials Project"}, "values": {"band_gap_eV": 1.06, "gap_type": null, "least_direct_gap_eV": null, "sizes_of_the_largest_moments_within_atomic_spheres_μB": {"Fe": 3.54}}, "ground_state": {"method": "r²SCAN+U", "program": "dft", "energy_above_hull_meV_per_atom": 2, "band_gap_eV": 0.77, "magnetic_order": "ferrimagnetic"}, "notes_on_the_results": {"notes": ["The remaining notes are on the crystal's structure and ground state.", "The crystal's relaxation began in space group I4/m with 50 atoms in the primitive cell, and didn't keep that symmetry.", "Its opposed Fe moments are equal, as in an antiferromagnet, and it counts as ferrimagnetic only because no symmetry relates their sites."]}, "run_times": {"this_property": ["HSE06 single point with band energies, 2 runs (100 atoms, 6 k-points, bands at 3 k-points, spin-polarised): 4.5 to 5.6 min each on 32 vCPUs (AMD EPYC).", "PBEsol+U single point, 2 runs (100 atoms, 4 k-points, spin-polarised): 29 s each on 16 vCPUs (AMD EPYC).", "PBEsol+U search for the lowest filling of the orbitals (100 atoms, 4 k-points, spin-polarised, light settings): 7.9 min on 16 vCPUs (AMD EPYC).", "Together these used 7.8 vCPU-hours."]}}